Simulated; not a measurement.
{"formula": "SnAs4Se7", "space_group": "P-3m1", "property": "effective masses", "method": {"name": "r²SCAN+rVV10 without spin–orbit coupling or phonons, as the bare bands' conductivity masses, averaged over each edge's carriers at 300 K", "program": "The DFT code and BoltzTraP2 26.3.1", "known_error": "In our tests against HSE06 with spin–orbit coupling, r²SCAN's mean masses were 8% off for the electrons of 12 semiconductors and 13% off for the holes of nine, which were mostly too light."}, "notes": ["A carrier's mass is the harmonic mean over directions.", "The distance to the next band is the least at one k-point, among the states within 0.1 eV of the edge.", "Spin–orbit coupling on its heavy atoms can change the masses markedly.", "Coordinates of k are in the reciprocal axes of the conventional cell."], "caution": "The crystal's structure or ground state is in some doubt; see the notes after the results.", "values": {"electron_mass_mₑ": 0.23, "electron_masses_by_direction_mₑ": {"in the ab plane": 0.16, "along c": 1.7}, "electron_density_of_states_mass_mₑ": 0.26, "effective_density_of_conduction_states_at_300_K_per_cm3": 3.4e+18, "conduction_bottom_at": "A", "distance_to_the_next_conduction_band_eV": 0.24, "hole_mass_mₑ": 0.59, "hole_masses_by_direction_mₑ": {"in the ab plane": 0.43, "along c": 2.4}, "hole_density_of_states_mass_mₑ": 2.7, "effective_density_of_valence_states_at_300_K_per_cm3": 1.1e+20, "valence_top_at": "near k = (0.05, 0.05, 0.46)", "distance_to_the_next_valence_band_eV": 0.23}, "structure": {"cell": {"a": 3.837, "c": 22.207}, "sites": [["Sn", "1a", 0, 0, 0], ["As", "2d", "1/3", "2/3", 0.1644], ["As", "2d", "1/3", "2/3", 0.4222], ["Se", "1b", 0, 0, 0.5], ["Se", "2c", 0, 0, 0.2275], ["Se", "2d", "1/3", "2/3", 0.6422], ["Se", "2d", "1/3", "2/3", 0.9148]], "relaxed_in": "r²SCAN+rVV10", "starting_structure": "a calculated one from the Alexandria database"}, "ground_state": {"method": "r²SCAN+rVV10", "program": "dft", "energy_above_hull_meV_per_atom": 66, "magnetic_order": "none"}, "notes_on_the_results": {"notes": ["The remaining notes are on the crystal's structure and ground state.", "In r²SCAN+rVV10, a gap as narrow as this crystal's is often half the real one, or less."]}, "run_times": {"this_property": ["r²SCAN+rVV10 single point with band energies, 6 runs (12 atoms, 144 k-points): from 10 s (bands at 32 k-points) to 30 s (bands at 320 k-points) on 16 vCPUs (AMD EPYC), summing to 1.9 min.", "r²SCAN+rVV10 single point with band energies (12 atoms, 144 k-points, bands at 1 k-point): 12 s on 4 vCPUs (AMD EPYC).", "BoltzTraP2, band interpolation and Boltzmann transport (12 atoms, 7 bands, 654 irreducible k-points): 28 s on 4 vCPUs (Intel Xeon).", "Together these used 34 vCPU-minutes."]}}